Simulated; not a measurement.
{"formula": "Hf3Ir2Si3", "space_group": "Cmcm", "property": "relaxed structure and formation energy", "method": {"name": "r²SCAN", "program": "dft", "known_error": "On alloys and other crystals with few anions or none in our tests, it missed measured formation enthalpies by 0.05 eV per atom and volumes by 1.5% on average. Its competing phases and elements may have used any of our builds. Put on one zero, their energies agreed within 0.13 meV per atom in nine of ten, but about one magnetic run in fifty ended in another state."}, "notes": ["A learned potential took the relaxation's first steps, and DFT finished it. No distortion of lower symmetry was looked for, except any that an order of spins or orbitals brings, so the crystal may be unstable against one.", "The values with spin–orbit coupling rest on a further run, with no atom moved. All the others leave it out.", "The hull is built from a list of measured and predicted phases of these elements, in the same method. Most of those were relaxed by a learned potential and then loosely by DFT, which in a few left the potential's cell as it was.", "In our tests the cohesive energies of 22 transition metals missed by 0.4 eV per atom on average, and a compound carries its elements' errors in proportion.", "The states at the Fermi level are averaged over about 0.1 eV.", "A label such as Hf1 counts that element's sites, in the structure's order.", "The formation energy is relative to hcp Hf, fcc Ir and diamond Si.", "Our list of phases has no other structure of this formula, so none was compared."], "structure": {"cell": {"a": 3.923, "b": 10.271, "c": 12.857}, "sites": [["Hf", "4c", 0, 0.1404, 0.25], ["Hf", "8f", 0, 0.4299, 0.119], ["Ir", "8f", 0, 0.2783, 0.5838], ["Si", "4c", 0, 0.844, 0.25], ["Si", "8f", 0, 0.1019, 0.0421]], "relaxed_in": "r²SCAN", "before_relaxation": {"source": "a guess, made by putting other elements into another crystal's structure, and relaxing or resizing it with learned potentials", "space_group": "Cmcm", "cell": {"a": 3.947, "b": 10.191, "c": 12.838}, "sites": [["Hf", "4c", 0, 0.1394, 0.25], ["Hf", "8f", 0, 0.4318, 0.122], ["Ir", "8f", 0, 0.2797, 0.5848], ["Si", "4c", 0, 0.8449, 0.25], ["Si", "8f", 0, 0.1038, 0.0406]]}}, "values": {"formation_energy_eV_per_atom": -1.04, "energy_above_hull_meV_per_atom": 46, "cohesive_energy_eV_per_atom": 6.96, "band_gap_eV": 0.0, "states_at_fermi_level_per_eV_per_atom": 0.51, "unenhanced_sommerfeld_coefficient_mJ_per_K2_per_mol_of_atoms": 1.2, "density_g_per_cm3": 12.87, "volume_Å3_per_atom": 16.19, "magnetic_order": "none", "formation_energy_with_spin_orbit_eV_per_atom": -1.038, "band_gap_with_spin_orbit_eV": 0.0, "states_at_fermi_level_with_spin_orbit_per_eV_per_atom": 0.49, "dimensions_of_bonding": 3, "is_polar": false, "nearest_neighbours_Å": {"Si–Si": 2.36, "Ir–Si": 2.38, "Hf–Si": 2.7}, "neighbours": {"Hf1": "5 Si (2 at 2.70, 2 at 2.87 and 1 at 3.04 Å), 4 Ir at 3.02 Å and 6 Hf (4 at 3.37 and 2 at 3.42 Å)", "Hf2": "6 Si (2 at 2.73, 2 at 2.82 and 2 at 2.87 Å), 4 Ir (2 at 2.94, 1 at 3.03 and 1 at 3.04 Å) and 5 Hf (3 at 3.37, 1 at 3.38 and 1 at 3.42 Å)", "Ir": "4 Si (2 at 2.38, 1 at 2.43 and 1 at 2.48 Å), 6 Hf at 2.94 to 3.04 Å and 2 Ir at 2.97 Å", "Si1": "2 Ir at 2.48 Å (119° apart) and 7 Hf (4 at 2.73, 2 at 2.87 and 1 at 3.04 Å)", "Si2": "1 Si at 2.36 Å, 3 Ir (2 at 2.38 and 1 at 2.43 Å) and 5 Hf (1 at 2.70, 2 at 2.82 and 2 at 2.87 Å)"}, "lowest_mixture_of_other_formulas": [{"formula": "Hf2IrSi2", "space_group": "P4/mbm", "share_of_atoms": 0.625, "formation_energy_eV_per_atom": -1.042, "structure_is_from": "Alexandria"}, {"formula": "HfIrSi", "space_group": "Pnma", "share_of_atoms": 0.375, "formation_energy_eV_per_atom": -1.16, "structure_is_by_analogy": true}], "energy_above_that_mixture_meV_per_atom": 46}, "notes_on_the_results": {"notes": ["The relaxed crystal is itself among the listed phases, one built by analogy with a form of Hf₃Co₂Si₃.", "No lower state came from starting with parallel or opposed spins."]}, "run_times": {"relaxation_and_ground_state": ["The learned potential PET-MAD, first guess at the structure, which DFT may not use (16 atoms): 10 s on 4 vCPUs (Intel Xeon).", "r²SCAN single point, 2 runs (16 atoms): 37 s (40 k-points, spin-polarised) and 43 s (180 k-points, light settings) on 4 vCPUs (Intel Xeon).", "r²SCAN single point, 9 runs: from 7 s (16 atoms, 180 k-points, spin-polarised, light settings) to 48 s (32 atoms, 90 k-points, spin-polarised, light settings) on 16 vCPUs, summing to 3.6 min.", "r²SCAN relaxation (16 atoms, 180 k-points, 6 steps): 36 s on 16 vCPUs (Intel Xeon).", "r²SCAN single point with band energies (16 atoms, 160 k-points, bands at 198 k-points): 14 s on 16 vCPUs (AMD EPYC).", "r²SCAN single point with density of states (16 atoms, 96 k-points, 768-point k-mesh for the density of states): 12 s on 16 vCPUs (AMD EPYC).", "r²SCAN+SOC single point with density of states (16 atoms, 96 k-points, 768-point k-mesh for the density of states): 89 s on 16 vCPUs (Intel Xeon).", "Together these used 1.7 vCPU-hours."]}}